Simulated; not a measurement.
{"formula": "AuSnTe", "space_group": "Pca2_1", "property": "orbital make-up of the electronic states", "method": {"name": "r²SCAN+rVV10, with Löwdin's projections of the states", "program": "our DFT code", "known_error": "In our tests on 61 crystals, our DFT code and VASP agreed within 0.05 eV on a centre and 1 point on a share nine times in ten, but another choice of orbitals often changes a share by 10 to 60% of itself, and typically moves a centre by 0.1 eV, or by 0.3 for an early metal's d and 0.7 for a metal's p."}, "notes": ["Our DFT code projects the states on free atoms' orbitals, made orthogonal by Löwdin's method, and our own script averages over energy, so counts and shares are approximate.", "A shell's centre is the mean energy of the middle 80% of its filled states, over all its element's atoms, and its marks are the means around their 10% and 90% points. Its count includes its share of the bonds, so a formally empty shell has one too.", "Energies are from the Fermi level, and states are counted down to −12 eV, or −17 for Sn 5s, Sn 5p, Te 5s and Te 5p. A shell may have gaps between its marks, so its centre is a mean and needn't be a level. Weight in a distant band can pull a mark far out, and the centre too.", "Densities of states are of both spins, and are converged to about 5%, except beside narrow peaks and in dips. Those at the Fermi level are averaged over about 0.1 eV, so beside a steep edge they take in its tail.", "The rest of the states lies in shells that aren't named, such as most elements' outer s, or in no orbital, as between the atoms. Most metals' empty p shells aren't projected on, so their neighbours' counts and shares take in part of that weight.", "These states are calculated without spin–orbit coupling, which would split Au 5d, Sn 5p and Te 5p."], "structure": {"cell": {"a": 6.75, "b": 6.772, "c": 6.774}, "sites": [["Au", "4a", 0.0081, 0.2401, 0], ["Sn", "4a", 0.1202, 0.1235, 0.3745], ["Te", "4a", 0.128, 0.6273, 0.1231]], "relaxed_in": "r²SCAN+rVV10", "starting_structure": "a calculated one from the Alexandria database"}, "values": {"filled_shells": {"Au 5d": {"electrons_per_atom": 9.5, "centre_eV": -5.23, "lower_mark_eV": -6.3, "upper_mark_eV": -3.9}, "Sn 5s": {"electrons_per_atom": 1.7, "centre_eV": -7.11, "lower_mark_eV": -9.5, "upper_mark_eV": -1.8}, "Sn 5p": {"electrons_per_atom": 2.4, "centre_eV": -3.59, "lower_mark_eV": null, "upper_mark_eV": -0.9}, "Te 5s": {"electrons_per_atom": 1.9, "centre_eV": -11.64, "lower_mark_eV": -12.7, "upper_mark_eV": -6.0}, "Te 5p": {"electrons_per_atom": 4.3, "centre_eV": -3.29, "lower_mark_eV": -6.5, "upper_mark_eV": -0.9}}, "states_at_the_fermi_level_per_eV_per_atom": 0.46, "mean_states_per_eV_per_atom_in_ranges_from_the_fermi_level": {"−1.5 to 0 eV": 0.39, "−0.3 to 0 eV": 0.48, "0 to 0.3 eV": 0.31, "0 to 1.5 eV": 0.37}, "shares_at_the_fermi_level_percent": {"Te 5p": 42, "Sn 5p": 23, "Au 5d": 14, "Sn 5s": 12, "Te 5s": 2, "the rest": 7}, "states_at_the_fermi_level_per_eV_per_atom_of_its_element": {"Au 5d": 0.2, "Sn 5s": 0.17, "Sn 5p": 0.32, "Te 5s": 0.028, "Te 5p": 0.58}}, "ground_state": {"method": "r²SCAN+rVV10", "program": "our DFT code", "energy_above_hull_meV_per_atom": 19, "magnetic_order": "none"}, "notes_on_the_results": {"notes": ["Part of Sn 5p lies far down, among the s bands, which pull its lower mark down to −8.0 eV, so that isn't given as a value.", "Within 1.5 eV of the Fermi level the density of states, per eV and atom and averaged over about 0.1 eV, is highest (0.82) at the lower end of that range. Within 1.5 eV of the Fermi level it is lowest (0.14) at −0.85 eV.", "The remaining notes are on the crystal's structure and ground state.", "The crystal lies 19 meV per atom above another structure of this formula, one built by analogy with a form of PtSnTe, in space group P2_13."]}, "run_times": {"this_property": ["Our DFT code, r²SCAN+rVV10 single point with density of states (12 atoms, 6×6×6 k-mesh, 10×10×10 k-mesh for the density of states): 89 s on 16 vCPUs (AMD EPYC)."]}}